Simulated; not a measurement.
{"formula": "Li2PbGeBr6", "space_group": "R3", "property": "effective masses", "method": {"name": "r²SCAN+rVV10 without spin–orbit coupling or phonons, as the bare bands' conductivity masses, averaged over each edge's carriers at 300 K", "program": "The DFT code and BoltzTraP2 26.3.1", "known_error": "Without spin–orbit coupling, masses in compounds of Tl, Pb, Bi, Po or At can be far off, and in our tests on two lead chalcogenides were about four times the measured ones or more."}, "notes": ["A carrier's mass is the harmonic mean over directions.", "The distance to the next band is the least at one k-point, among the states within 0.1 eV of the edge.", "Spin–orbit coupling on its heavy atoms can change the masses markedly.", "Coordinates of k are in the reciprocal axes of the conventional cell.", "The remaining notes are on the crystal's structure and ground state.", "Without spin–orbit coupling, the gap in r²SCAN+rVV10 of a halide of Tl or Pb is typically about 10% too narrow.", "With spin–orbit coupling a gap in r²SCAN+rVV10 is usually too narrow, so it needn't be nearer the real one than the gap without."], "structure": {"cell": {"a": 7.114, "c": 19.051}, "sites": [["Li", "3a", 0, 0, 0], ["Li", "3a", 0, 0, 0.4831], ["Pb", "3a", 0, 0, 0.1874], ["Ge", "3a", 0, 0, 0.6731], ["Br", "9b", 0.0067, 0.3726, 0.7519], ["Br", "9b", 0.0113, 0.6078, 0.2549]], "relaxed_in": "r²SCAN+rVV10", "starting_structure": "a calculated one from the Alexandria database"}, "values": {"electron_mass_mₑ": 1.2, "electron_masses_by_direction_mₑ": {"in the ab plane": 1.3, "along c": 0.99}, "electron_density_of_states_mass_mₑ": 5.1, "effective_density_of_conduction_states_at_300_K_per_cm3": 2.9e+20, "conduction_bottom_at": "near k = (0.34, −0.27, 0.49)", "distance_to_the_next_conduction_band_eV": 0.03, "hole_mass_mₑ": 1.3, "hole_masses_by_direction_mₑ": {"in the ab plane": 1.4, "along c": 1.3}, "hole_density_of_states_mass_mₑ": 1.3, "effective_density_of_valence_states_at_300_K_per_cm3": 3.6e+19, "valence_top_at": "Γ", "distance_to_the_next_valence_band_eV": 0.43}, "ground_state": {"method": "r²SCAN+rVV10", "program": "dft", "energy_above_hull_meV_per_atom": 30, "magnetic_order": "none"}, "run_times": {"this_property": ["r²SCAN+rVV10 single point with band energies, 2 runs (10 atoms, 50 k-points): 10 s (bands at 1 k-point) and 18 s (bands at 40 k-points) on 4 vCPUs (Intel Xeon).", "r²SCAN+rVV10 single point with band energies, 4 runs (10 atoms, 50 k-points): from 14 s (bands at 259 k-points) to 33 s (bands at 320 k-points) on 16 vCPUs (Intel Xeon), summing to 91 s.", "BoltzTraP2, band interpolation and Boltzmann transport (10 atoms, 4 bands, 544 irreducible k-points): 5 s on 4 vCPUs (AMD EPYC).", "Together these used 26 vCPU-minutes."]}}